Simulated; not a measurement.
{"series": "On α-cristobalite SiO₂(101) with 4.9 F per nm², a reagent hands one I to one Si atom, and leaves with one of the surface's halogen atoms", "what_changes": "the reagent", "about": "These values are gathered from the members' own records, and the series may have further members that aren't given here. A pair of members is compared in the methods that have both. The methods disagree on it if two put it in opposite orders, each by more than any stated margin, and it's otherwise too close to tell if one is within that margin. Signs are counted likewise. A percentage is null where the mean size is within the margin. Agreement between methods doesn't show that they're right.", "quantities": [{"quantity": "the barrier from the lowest earlier minimum on the surface to the saddle, in eV", "methods_and_checks": ["A model of a step in thermal atomic layer etching. Materials and reagents are varied systematically, so this pair needn't be a known or workable etch. A star marks what is bound to the surface. Each gas is the one written molecule, though some would condense or form dimers, as those of Al and Ga do strongly. Plane-wave PAW DFT on slabs in the DFT code, with no zero-point terms. A learned potential proposed the structures, r²SCAN+rVV10 converged them, and any other method is a single point on those. This sort missed our check against the temperatures at which chlorosilanes begin to exchange Cl for F on fluoride powders, which tests only an order. Over 14 cases, the path's highest point over the free reagent in r²SCAN+rVV10 put 16 of 22 like pairs (73%) in the measured order, where the mark was 75% and chance gives 50%. No other reagent or sort of surface was tested. Si(CH₃)₄, which doesn't react, lay above SiCl₄ on 5 of the 5 fluorides that have both values, where the mark was 5 of 6. No single step's measured barrier was found. RPBE has no dispersion term, so can put a state that dispersion binds, as it does a large adsorbed molecule, far too high. The methods' agreement is therefore also counted without it. A value “on a cluster” is a hybrid's on the slab, corrected to the named method on a cluster that is cut from it, and so isn't independent of that hybrid's. A search with twice the effort and another seed led DFT to a highest saddle or a product over 0.1 eV lower in 8 of 28 repeated cases (by up to 1.19 eV), and to another sort of outcome in 3. On bare oxides alone, it found a lower one in 4 of 7. "], "members": [{"member": "BI₃", "note": "F* + BI₃ → I* + BFI₂. B goes to a terminal F of the same Si atom.", "r²SCAN+rVV10": 1.47, "CCSD(T) on a cluster": 1.66, "HSE06-D3(BJ)": 1.44, "rev-vdW-DF2": 1.39, "RPBE": 1.68, "ωB97M-V": 1.44}, {"member": "HI", "note": "F* + HI → I* + HF. H goes to a terminal F of the same Si atom.", "r²SCAN+rVV10": 1.94, "CCSD(T) on a cluster": 2.27, "HSE06-D3(BJ)": 1.97, "rev-vdW-DF2": 1.83, "RPBE": 1.91, "ωB97M-V": 2.1}], "agreement": {"margin": 0.03, "all methods but CCSD(T) on a cluster and RPBE": {"on_each_member's_sign": {"agree": 2, "disagree": 0}, "on_each_pair's_order": {"agree": 1, "disagree": 0}}, "all methods": {"on_each_member's_sign": {"agree": 2, "disagree": 0}, "on_each_pair's_order": {"agree": 1, "disagree": 0}}, "HSE06-D3(BJ) against r²SCAN+rVV10": {"on_each_member's_sign": {"agree": 2, "disagree": 0}, "on_each_pair's_order": {"agree": 1, "disagree": 0}, "mean_difference": 0.0, "mean_absolute_difference_as_percent_of_the_mean_size": 1.8, "mean_absolute_difference_in_changes_between_members_as_percent_of_their_mean_size": 12.8}, "rev-vdW-DF2 against r²SCAN+rVV10": {"on_each_member's_sign": {"agree": 2, "disagree": 0}, "on_each_pair's_order": {"agree": 1, "disagree": 0}, "mean_difference": -0.095, "mean_absolute_difference_as_percent_of_the_mean_size": 5.6, "mean_absolute_difference_in_changes_between_members_as_percent_of_their_mean_size": 6.4}, "ωB97M-V against r²SCAN+rVV10": {"on_each_member's_sign": {"agree": 2, "disagree": 0}, "on_each_pair's_order": {"agree": 1, "disagree": 0}, "mean_difference": 0.065, "mean_absolute_difference_as_percent_of_the_mean_size": 5.6, "mean_absolute_difference_in_changes_between_members_as_percent_of_their_mean_size": 40.4}, "CCSD(T) on a cluster against r²SCAN+rVV10": {"on_each_member's_sign": {"agree": 2, "disagree": 0}, "on_each_pair's_order": {"agree": 1, "disagree": 0}, "mean_difference": 0.26, "mean_absolute_difference_as_percent_of_the_mean_size": 15.2, "mean_absolute_difference_in_changes_between_members_as_percent_of_their_mean_size": 29.8}, "RPBE against r²SCAN+rVV10": {"on_each_member's_sign": {"agree": 2, "disagree": 0}, "on_each_pair's_order": {"agree": 1, "disagree": 0}, "mean_difference": 0.09, "mean_absolute_difference_as_percent_of_the_mean_size": 7.0, "mean_absolute_difference_in_changes_between_members_as_percent_of_their_mean_size": 51.1}}}, {"quantity": "the largest rise on the whole way from the reactants to the products, any desorption included, in eV", "methods_and_checks": ["A model of a step in thermal atomic layer etching. Materials and reagents are varied systematically, so this pair needn't be a known or workable etch. A star marks what is bound to the surface. Each gas is the one written molecule, though some would condense or form dimers, as those of Al and Ga do strongly. Plane-wave PAW DFT on slabs in the DFT code, with no zero-point terms. A learned potential proposed the structures, r²SCAN+rVV10 converged them, and any other method is a single point on those. This sort missed our check against the temperatures at which chlorosilanes begin to exchange Cl for F on fluoride powders, which tests only an order. Over 14 cases, the path's highest point over the free reagent in r²SCAN+rVV10 put 16 of 22 like pairs (73%) in the measured order, where the mark was 75% and chance gives 50%. No other reagent or sort of surface was tested. Si(CH₃)₄, which doesn't react, lay above SiCl₄ on 5 of the 5 fluorides that have both values, where the mark was 5 of 6. No single step's measured barrier was found. RPBE has no dispersion term, so can put a state that dispersion binds, as it does a large adsorbed molecule, far too high. The methods' agreement is therefore also counted without it. A value “on a cluster” is a hybrid's on the slab, corrected to the named method on a cluster that is cut from it, and so isn't independent of that hybrid's. A search with twice the effort and another seed led DFT to a highest saddle or a product over 0.1 eV lower in 8 of 28 repeated cases (by up to 1.19 eV), and to another sort of outcome in 3. On bare oxides alone, it found a lower one in 4 of 7. "], "members": [{"member": "BI₃", "note": "F* + BI₃ → I* + BFI₂. B goes to a terminal F of the same Si atom.", "r²SCAN+rVV10": 1.47, "CCSD(T) on a cluster": 1.66, "HSE06-D3(BJ)": 1.44, "rev-vdW-DF2": 1.39, "RPBE": 1.95, "ωB97M-V": 1.44}, {"member": "HI", "note": "F* + HI → I* + HF. H goes to a terminal F of the same Si atom.", "r²SCAN+rVV10": 1.94, "CCSD(T) on a cluster": 2.27, "HSE06-D3(BJ)": 1.97, "rev-vdW-DF2": 1.83, "RPBE": 2.02, "ωB97M-V": 2.1}], "agreement": {"margin": 0.03, "all methods but CCSD(T) on a cluster and RPBE": {"on_each_member's_sign": {"agree": 2, "disagree": 0}, "on_each_pair's_order": {"agree": 1, "disagree": 0}}, "all methods": {"on_each_member's_sign": {"agree": 2, "disagree": 0}, "on_each_pair's_order": {"agree": 1, "disagree": 0}}, "HSE06-D3(BJ) against r²SCAN+rVV10": {"on_each_member's_sign": {"agree": 2, "disagree": 0}, "on_each_pair's_order": {"agree": 1, "disagree": 0}, "mean_difference": 0.0, "mean_absolute_difference_as_percent_of_the_mean_size": 1.8, "mean_absolute_difference_in_changes_between_members_as_percent_of_their_mean_size": 12.8}, "rev-vdW-DF2 against r²SCAN+rVV10": {"on_each_member's_sign": {"agree": 2, "disagree": 0}, "on_each_pair's_order": {"agree": 1, "disagree": 0}, "mean_difference": -0.095, "mean_absolute_difference_as_percent_of_the_mean_size": 5.6, "mean_absolute_difference_in_changes_between_members_as_percent_of_their_mean_size": 6.4}, "ωB97M-V against r²SCAN+rVV10": {"on_each_member's_sign": {"agree": 2, "disagree": 0}, "on_each_pair's_order": {"agree": 1, "disagree": 0}, "mean_difference": 0.065, "mean_absolute_difference_as_percent_of_the_mean_size": 5.6, "mean_absolute_difference_in_changes_between_members_as_percent_of_their_mean_size": 40.4}, "CCSD(T) on a cluster against r²SCAN+rVV10": {"on_each_member's_sign": {"agree": 2, "disagree": 0}, "on_each_pair's_order": {"agree": 1, "disagree": 0}, "mean_difference": 0.26, "mean_absolute_difference_as_percent_of_the_mean_size": 15.2, "mean_absolute_difference_in_changes_between_members_as_percent_of_their_mean_size": 29.8}, "RPBE against r²SCAN+rVV10": {"on_each_member's_sign": {"agree": 2, "disagree": 0}, "on_each_pair's_order": {"agree": 1, "disagree": 0}, "mean_difference": 0.28, "mean_absolute_difference_as_percent_of_the_mean_size": 16.4, "mean_absolute_difference_in_changes_between_members_as_percent_of_their_mean_size": 85.1}}}, {"quantity": "the saddle's energy from the gas, in eV", "methods_and_checks": ["A model of a step in thermal atomic layer etching. Materials and reagents are varied systematically, so this pair needn't be a known or workable etch. A star marks what is bound to the surface. Each gas is the one written molecule, though some would condense or form dimers, as those of Al and Ga do strongly. Plane-wave PAW DFT on slabs in the DFT code, with no zero-point terms. A learned potential proposed the structures, r²SCAN+rVV10 converged them, and any other method is a single point on those. This sort missed our check against the temperatures at which chlorosilanes begin to exchange Cl for F on fluoride powders, which tests only an order. Over 14 cases, the path's highest point over the free reagent in r²SCAN+rVV10 put 16 of 22 like pairs (73%) in the measured order, where the mark was 75% and chance gives 50%. No other reagent or sort of surface was tested. Si(CH₃)₄, which doesn't react, lay above SiCl₄ on 5 of the 5 fluorides that have both values, where the mark was 5 of 6. No single step's measured barrier was found. RPBE has no dispersion term, so can put a state that dispersion binds, as it does a large adsorbed molecule, far too high. The methods' agreement is therefore also counted without it. A value “on a cluster” is a hybrid's on the slab, corrected to the named method on a cluster that is cut from it, and so isn't independent of that hybrid's. A search with twice the effort and another seed led DFT to a highest saddle or a product over 0.1 eV lower in 8 of 28 repeated cases (by up to 1.19 eV), and to another sort of outcome in 3. On bare oxides alone, it found a lower one in 4 of 7. "], "members": [{"member": "BI₃", "note": "F* + BI₃ → I* + BFI₂. B goes to a terminal F of the same Si atom.", "r²SCAN+rVV10": 1.05, "CCSD(T) on a cluster": 1.23, "HSE06-D3(BJ)": 0.9, "rev-vdW-DF2": 1.06, "RPBE": 1.95, "ωB97M-V": 0.98}, {"member": "HI", "note": "F* + HI → I* + HF. H goes to a terminal F of the same Si atom.", "r²SCAN+rVV10": 1.7, "CCSD(T) on a cluster": 2.03, "HSE06-D3(BJ)": 1.67, "rev-vdW-DF2": 1.64, "RPBE": 2.02, "ωB97M-V": 1.84}], "agreement": {"margin": 0.03, "all methods but CCSD(T) on a cluster and RPBE": {"on_each_member's_sign": {"agree": 2, "disagree": 0}, "on_each_pair's_order": {"agree": 1, "disagree": 0}}, "all methods": {"on_each_member's_sign": {"agree": 2, "disagree": 0}, "on_each_pair's_order": {"agree": 1, "disagree": 0}}, "HSE06-D3(BJ) against r²SCAN+rVV10": {"on_each_member's_sign": {"agree": 2, "disagree": 0}, "on_each_pair's_order": {"agree": 1, "disagree": 0}, "mean_difference": -0.09, "mean_absolute_difference_as_percent_of_the_mean_size": 6.5, "mean_absolute_difference_in_changes_between_members_as_percent_of_their_mean_size": 18.5}, "rev-vdW-DF2 against r²SCAN+rVV10": {"on_each_member's_sign": {"agree": 2, "disagree": 0}, "on_each_pair's_order": {"agree": 1, "disagree": 0}, "mean_difference": -0.025, "mean_absolute_difference_as_percent_of_the_mean_size": 2.5, "mean_absolute_difference_in_changes_between_members_as_percent_of_their_mean_size": 10.8}, "ωB97M-V against r²SCAN+rVV10": {"on_each_member's_sign": {"agree": 2, "disagree": 0}, "on_each_pair's_order": {"agree": 1, "disagree": 0}, "mean_difference": 0.035, "mean_absolute_difference_as_percent_of_the_mean_size": 7.6, "mean_absolute_difference_in_changes_between_members_as_percent_of_their_mean_size": 32.3}, "CCSD(T) on a cluster against r²SCAN+rVV10": {"on_each_member's_sign": {"agree": 2, "disagree": 0}, "on_each_pair's_order": {"agree": 1, "disagree": 0}, "mean_difference": 0.255, "mean_absolute_difference_as_percent_of_the_mean_size": 18.5, "mean_absolute_difference_in_changes_between_members_as_percent_of_their_mean_size": 23.1}, "RPBE against r²SCAN+rVV10": {"on_each_member's_sign": {"agree": 2, "disagree": 0}, "on_each_pair's_order": {"agree": 1, "disagree": 0}, "mean_difference": 0.61, "mean_absolute_difference_as_percent_of_the_mean_size": 44.4, "mean_absolute_difference_in_changes_between_members_as_percent_of_their_mean_size": 89.2}}}, {"quantity": "the adsorption energy, in eV", "methods_and_checks": ["A model of a step in thermal atomic layer etching. Materials and reagents are varied systematically, so this pair needn't be a known or workable etch. A star marks what is bound to the surface. Each gas is the one written molecule, though some would condense or form dimers, as those of Al and Ga do strongly. Plane-wave PAW DFT on slabs in the DFT code, with no zero-point terms. A learned potential proposed the structures, r²SCAN+rVV10 converged them, and any other method is a single point on those. This sort missed our check against the temperatures at which chlorosilanes begin to exchange Cl for F on fluoride powders, which tests only an order. Over 14 cases, the path's highest point over the free reagent in r²SCAN+rVV10 put 16 of 22 like pairs (73%) in the measured order, where the mark was 75% and chance gives 50%. No other reagent or sort of surface was tested. Si(CH₃)₄, which doesn't react, lay above SiCl₄ on 5 of the 5 fluorides that have both values, where the mark was 5 of 6. No single step's measured barrier was found. RPBE has no dispersion term, so can put a state that dispersion binds, as it does a large adsorbed molecule, far too high. The methods' agreement is therefore also counted without it. A value “on a cluster” is a hybrid's on the slab, corrected to the named method on a cluster that is cut from it, and so isn't independent of that hybrid's. A search with twice the effort and another seed led DFT to a highest saddle or a product over 0.1 eV lower in 8 of 28 repeated cases (by up to 1.19 eV), and to another sort of outcome in 3. On bare oxides alone, it found a lower one in 4 of 7. "], "members": [{"member": "BI₃", "note": "F* + BI₃ → I* + BFI₂.", "r²SCAN+rVV10": -0.42, "CCSD(T) on a cluster": -0.43, "HSE06-D3(BJ)": -0.54, "rev-vdW-DF2": -0.33, "RPBE": 0.28, "ωB97M-V": -0.46}, {"member": "HI", "note": "F* + HI → I* + HF.", "r²SCAN+rVV10": -0.25, "CCSD(T) on a cluster": -0.24, "HSE06-D3(BJ)": -0.3, "rev-vdW-DF2": -0.2, "RPBE": 0.11, "ωB97M-V": -0.25}], "agreement": {"margin": 0.03, "all methods but CCSD(T) on a cluster and RPBE": {"on_each_member's_sign": {"agree": 2, "disagree": 0}, "on_each_pair's_order": {"agree": 1, "disagree": 0}}, "all methods": {"on_each_member's_sign": {"agree": 0, "disagree": 2}, "on_each_pair's_order": {"agree": 0, "disagree": 1}}, "HSE06-D3(BJ) against r²SCAN+rVV10": {"on_each_member's_sign": {"agree": 2, "disagree": 0}, "on_each_pair's_order": {"agree": 1, "disagree": 0}, "mean_difference": -0.085, "mean_absolute_difference_as_percent_of_the_mean_size": 25.4, "mean_absolute_difference_in_changes_between_members_as_percent_of_their_mean_size": 41.2}, "rev-vdW-DF2 against r²SCAN+rVV10": {"on_each_member's_sign": {"agree": 2, "disagree": 0}, "on_each_pair's_order": {"agree": 1, "disagree": 0}, "mean_difference": 0.07, "mean_absolute_difference_as_percent_of_the_mean_size": 20.9, "mean_absolute_difference_in_changes_between_members_as_percent_of_their_mean_size": 23.5}, "ωB97M-V against r²SCAN+rVV10": {"on_each_member's_sign": {"agree": 2, "disagree": 0}, "on_each_pair's_order": {"agree": 1, "disagree": 0}, "mean_difference": -0.02, "mean_absolute_difference_as_percent_of_the_mean_size": 6.0, "mean_absolute_difference_in_changes_between_members_as_percent_of_their_mean_size": 23.5}, "CCSD(T) on a cluster against r²SCAN+rVV10": {"on_each_member's_sign": {"agree": 2, "disagree": 0}, "on_each_pair's_order": {"agree": 1, "disagree": 0}, "mean_difference": 0.0, "mean_absolute_difference_as_percent_of_the_mean_size": 3.0, "mean_absolute_difference_in_changes_between_members_as_percent_of_their_mean_size": 11.8}, "RPBE against r²SCAN+rVV10": {"on_each_member's_sign": {"agree": 0, "disagree": 2}, "on_each_pair's_order": {"agree": 0, "disagree": 1}, "mean_difference": 0.53, "mean_absolute_difference_as_percent_of_the_mean_size": 158.2, "mean_absolute_difference_in_changes_between_members_as_percent_of_their_mean_size": 200.0}}}, {"quantity": "the reaction energy, in eV", "methods_and_checks": ["A model of a step in thermal atomic layer etching. Materials and reagents are varied systematically, so this pair needn't be a known or workable etch. A star marks what is bound to the surface. Each gas is the one written molecule, though some would condense or form dimers, as those of Al and Ga do strongly. Plane-wave PAW DFT on slabs in the DFT code, with no zero-point terms. A learned potential proposed the structures, r²SCAN+rVV10 converged them, and any other method is a single point on those. This sort missed our check against the temperatures at which chlorosilanes begin to exchange Cl for F on fluoride powders, which tests only an order. Over 14 cases, the path's highest point over the free reagent in r²SCAN+rVV10 put 16 of 22 like pairs (73%) in the measured order, where the mark was 75% and chance gives 50%. No other reagent or sort of surface was tested. Si(CH₃)₄, which doesn't react, lay above SiCl₄ on 5 of the 5 fluorides that have both values, where the mark was 5 of 6. No single step's measured barrier was found. RPBE has no dispersion term, so can put a state that dispersion binds, as it does a large adsorbed molecule, far too high. The methods' agreement is therefore also counted without it. A value “on a cluster” is a hybrid's on the slab, corrected to the named method on a cluster that is cut from it, and so isn't independent of that hybrid's. A search with twice the effort and another seed led DFT to a highest saddle or a product over 0.1 eV lower in 8 of 28 repeated cases (by up to 1.19 eV), and to another sort of outcome in 3. On bare oxides alone, it found a lower one in 4 of 7. "], "members": [{"member": "BI₃", "note": "F* + BI₃ → I* + BFI₂.", "r²SCAN+rVV10": -0.03, "CCSD(T) on a cluster": 0.08, "HSE06-D3(BJ)": -0.13, "rev-vdW-DF2": -0.05, "RPBE": 0.05, "ωB97M-V": -0.11}, {"member": "HI", "note": "F* + HI → I* + HF.", "r²SCAN+rVV10": 0.75, "CCSD(T) on a cluster": 0.77, "HSE06-D3(BJ)": 0.54, "rev-vdW-DF2": 0.68, "RPBE": 0.77, "ωB97M-V": 0.71}], "agreement": {"margin": 0.03, "all methods but CCSD(T) on a cluster and RPBE": {"on_each_member's_sign": {"agree": 1, "disagree": 0, "too_close_to_tell": 1}, "on_each_pair's_order": {"agree": 1, "disagree": 0}}, "all methods": {"on_each_member's_sign": {"agree": 1, "disagree": 1}, "on_each_pair's_order": {"agree": 1, "disagree": 0}}, "HSE06-D3(BJ) against r²SCAN+rVV10": {"on_each_member's_sign": {"agree": 1, "disagree": 0, "too_close_to_tell": 1}, "on_each_pair's_order": {"agree": 1, "disagree": 0}, "mean_difference": -0.155, "mean_absolute_difference_as_percent_of_the_mean_size": 39.7, "mean_absolute_difference_in_changes_between_members_as_percent_of_their_mean_size": 14.1}, "rev-vdW-DF2 against r²SCAN+rVV10": {"on_each_member's_sign": {"agree": 1, "disagree": 0, "too_close_to_tell": 1}, "on_each_pair's_order": {"agree": 1, "disagree": 0}, "mean_difference": -0.045, "mean_absolute_difference_as_percent_of_the_mean_size": 11.5, "mean_absolute_difference_in_changes_between_members_as_percent_of_their_mean_size": 6.4}, "ωB97M-V against r²SCAN+rVV10": {"on_each_member's_sign": {"agree": 1, "disagree": 0, "too_close_to_tell": 1}, "on_each_pair's_order": {"agree": 1, "disagree": 0}, "mean_difference": -0.06, "mean_absolute_difference_as_percent_of_the_mean_size": 15.4, "mean_absolute_difference_in_changes_between_members_as_percent_of_their_mean_size": 5.1}, "CCSD(T) on a cluster against r²SCAN+rVV10": {"on_each_member's_sign": {"agree": 1, "disagree": 0, "too_close_to_tell": 1}, "on_each_pair's_order": {"agree": 1, "disagree": 0}, "mean_difference": 0.065, "mean_absolute_difference_as_percent_of_the_mean_size": 16.7, "mean_absolute_difference_in_changes_between_members_as_percent_of_their_mean_size": 11.5}, "RPBE against r²SCAN+rVV10": {"on_each_member's_sign": {"agree": 1, "disagree": 0, "too_close_to_tell": 1}, "on_each_pair's_order": {"agree": 1, "disagree": 0}, "mean_difference": 0.05, "mean_absolute_difference_as_percent_of_the_mean_size": 12.8, "mean_absolute_difference_in_changes_between_members_as_percent_of_their_mean_size": 7.7}}}]}